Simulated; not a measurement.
{"pair": "Ca–Cd", "atomic_numbers": [20, 48], "series": ["Short-range repulsion between Ca and another atom", "Short-range repulsion between Cd and another atom"], "about": "The energy of two neutral atoms as they're pushed together, over that of the separate atoms in the same method. It sets how an ion scatters and slows in plasma etching, sputtering and implantation. Each value is that of the lowest electronic state found with the nuclei at rest. A real collision can be too fast to stay in that state, and can eject electrons, and in a solid the neighbours change the last few eV.", "method": "All-electron calculations in PySCF, spin-unrestricted, with scalar relativity (spin-free X2C), Gaussian nuclei, density fitting and no spin–orbit coupling. The basis is Dyall's uncontracted all-electron triple-zeta one, to which we added even-tempered diffuse functions, and d and f functions in its gaps. It has no counterpoise correction. Of the functionals, r²SCAN is the main one, and only ωB97M-V has a term for dispersion.", "search": "At each distance r²SCAN searched the spins and the numbers of filled σ, π, δ and φ orbitals, in the like double-zeta basis, with real orbitals and the symmetry C2v. It moved one electron at a time, tried the neighbouring distances' configurations and orbitals, and tried opposite spins on the two atoms. The other methods ranked up to twelve of its configurations within 2 eV of its lowest, in that basis. Its own lowest few and each of theirs were then run in the triple-zeta basis, where each method gives its lowest. They all start from r²SCAN's orbitals, so they can miss a state that it puts higher or lacks, as where Hartree–Fock would part the two spins further, or slide into another of the same symmetry. No solution's stability was tested, so one may be a saddle point, and too high. For each free atom, up to eight within 2 eV were run in every method. A d-block atom was also run from every high-spin filling of its s and d orbitals, and of their hybrids. Under about 100 eV, Hartree–Fock then made a like search of its own for the pair, and gives the lower of its two results. MP2 and CCSD(T) weren't run on that search's states.", "correlated_methods": "CCSD(T) is unrestricted MP2 in the triple-zeta basis, plus the difference between CCSD(T) and MP2 in the double-zeta one, without its highest empty orbitals. For the pair it's the lowest over the configurations that are lowest in r²SCAN, ωB97M-V or MP2. A run with an amplitude over 0.6 has broken down, and isn't counted, for the pair or for an atom. CCSD(T) also needs the same Hartree–Fock determinant in both bases. So under 100 eV it isn't given where a jump in the difference between their MP2 correlation energies suggests otherwise, as at about 0.2% of points. MP2 and CCSD(T) correlate the outer 30 of the 68 electrons, and are given only at distances where a gap still lies between those and the rest. In MP2 tests of four heavy pairs that freeze shallow shells, that raised the repulsion by up to 4% at 20 to 110 eV, and by up to 16% at a few eV.", "formulas": "ZBL, Kr–C and Molière aren't calculations of this pair. They're the general screened Coulomb formulas that simulators of sputtering and implantation use, with the last two on Firsov's screening length, as in SDTrimSP's manual (Mutzke et al., report IPP 2019-02).", "numerical_checks": "A sample of 89 pairs was searched again, about twice as widely. Atoms with open d shells are the hardest to search, and there is one such atom in 39 of those pairs, and two in 14. Of the sample's 1845 distances, the second search was over 0.05 eV lower at 5 (at worst by 0.08 eV, for Mg–La at 2.2 Å, or 4% of its energy of 2.11 eV), and the first at 4 (at worst by 0.12 eV, for Br–Zr at 2 Å, or 7.1% of its energy of -1.67 eV). At 24 test geometries of 12 pairs, a much finer grid, exact integrals on the same density, and dropping fewer nearly dependent functions each moved r²SCAN's repulsion by at most 0.004 eV, and at most 0.7%.", "lab_check": "This sort of pair hasn't been checked against measurements, which we have only for pairs of noble gases. Pairs of noble gases missed our check against 26 curves of 14 pairs, which were fitted to the scattering of fast beams between 1954 and 1974, and mostly come from one review (Leonas, Sov. Phys. Usp. 15, 266 (1973)). At the middles of those curves, from 0.4 to 78 eV, r²SCAN's closest approach is off by a mean 5.4% (the mark was 5%, the signed mean is +3.7% and the worst 13%), CCSD(T)'s by 5.4% and the ZBL formula's by 9.7%. In its changes between pairs, of a mean 0.61 Å, r²SCAN is off by 21% (the mark was a third), with the right sign in 219 of the 222 over 0.1 Å.", "free_atoms_in_r²SCAN": {"Ca": {"spin": 0, "highest_filled_level_eV": -3.83}, "Cd": {"spin": 0, "highest_filled_level_eV": -5.84}}, "energies_eV": [{"distance_Å": 0.25, "r²SCAN": 9945.9, "LDA": 9922.7, "PBE0": 9941.4, "ωB97M-V": 9947.2, "Hartree–Fock": 9958.8, "ZBL": 9995.8, "Kr–C": 9770.1, "Molière": 9788.6}, {"distance_Å": 0.3, "r²SCAN": 6605.0, "LDA": 6585.2, "PBE0": 6602.0, "ωB97M-V": 6606.4, "Hartree–Fock": 6620.4, "MP2": 6613.8, "CCSD(T)": 6615.2, "ZBL": 6478.0, "Kr–C": 6369.4, "Molière": 6612.0}, {"distance_Å": 0.35, "r²SCAN": 4446.2, "LDA": 4430.4, "PBE0": 4444.1, "ωB97M-V": 4447.6, "Hartree–Fock": 4458.3, "MP2": 4451.7, "CCSD(T)": 4453.3, "ZBL": 4382.4, "Kr–C": 4324.5, "Molière": 4673.8}, {"distance_Å": 0.4, "r²SCAN": 3117.9, "LDA": 3104.6, "PBE0": 3116.8, "ωB97M-V": 3119.7, "Hartree–Fock": 3129.9, "MP2": 3122.2, "CCSD(T)": 3124.2, "ZBL": 3065.8, "Kr–C": 3028.6, "Molière": 3410.9}, {"distance_Å": 0.45, "r²SCAN": 2259.0, "LDA": 2247.1, "PBE0": 2258.2, "ωB97M-V": 2261.0, "Hartree–Fock": 2269.1, "MP2": 2263.1, "CCSD(T)": 2264.9, "ZBL": 2203.3, "Kr–C": 2174.5, "Molière": 2547.2}, {"distance_Å": 0.5, "r²SCAN": 1680.4, "LDA": 1670.4, "PBE0": 1679.6, "ωB97M-V": 1682.4, "Hartree–Fock": 1688.5, "MP2": 1685.0, "CCSD(T)": 1685.8, "ZBL": 1618.8, "Kr–C": 1593.9, "Molière": 1934.7}, {"distance_Å": 0.6, "r²SCAN": 980.5, "LDA": 972.9, "PBE0": 980.0, "ωB97M-V": 982.1, "Hartree–Fock": 988.0, "MP2": 983.7, "CCSD(T)": 984.6, "ZBL": 920.3, "Kr–C": 900.2, "Molière": 1157.0}, {"distance_Å": 0.7, "r²SCAN": 567.1, "LDA": 561.7, "PBE0": 566.7, "ωB97M-V": 568.5, "Hartree–Fock": 572.0, "MP2": 568.8, "CCSD(T)": 569.6, "ZBL": 551.3, "Kr–C": 535.5, "Molière": 715.0}, {"distance_Å": 0.8, "r²SCAN": 338.9, "LDA": 335.0, "PBE0": 338.9, "ωB97M-V": 340.3, "Hartree–Fock": 343.2, "MP2": 340.2, "CCSD(T)": 341.0, "ZBL": 343.3, "Kr–C": 331.2, "Molière": 451.8}, {"distance_Å": 0.9, "r²SCAN": 212.5, "LDA": 209.6, "PBE0": 212.8, "ωB97M-V": 214.0, "Hartree–Fock": 216.8, "MP2": 213.8, "CCSD(T)": 214.6, "ZBL": 220.3, "Kr–C": 211.0, "Molière": 290.2}, {"distance_Å": 1.0, "r²SCAN": 138.8, "LDA": 136.5, "PBE0": 139.2, "ωB97M-V": 140.3, "Hartree–Fock": 143.0, "MP2": 140.0, "CCSD(T)": 140.9, "ZBL": 144.9, "Kr–C": 137.4, "Molière": 188.8}, {"distance_Å": 1.1, "r²SCAN": 93.12, "LDA": 91.2, "PBE0": 93.65, "ωB97M-V": 94.54, "Hartree–Fock": 97.29, "MP2": 94.18, "CCSD(T)": 95.1, "ZBL": 97.29, "Kr–C": 91.03, "Molière": 124.1}, {"distance_Å": 1.2, "r²SCAN": 63.42, "LDA": 61.8, "PBE0": 64.02, "ωB97M-V": 64.81, "Hartree–Fock": 67.47, "MP2": 64.43, "CCSD(T)": 65.33, "ZBL": 66.57, "Kr–C": 61.12, "Molière": 82.25}, {"distance_Å": 1.3, "r²SCAN": 43.65, "LDA": 42.27, "PBE0": 44.3, "ωB97M-V": 44.97, "Hartree–Fock": 47.49, "MP2": 44.64, "CCSD(T)": 45.45, "ZBL": 46.31, "Kr–C": 41.46, "Molière": 54.89}, {"distance_Å": 1.4, "r²SCAN": 30.36, "LDA": 29.21, "PBE0": 31.05, "ωB97M-V": 31.62, "Hartree–Fock": 33.92, "MP2": 31.39, "CCSD(T)": 32.09, "ZBL": 32.72, "Kr–C": 28.36, "Molière": 36.85}, {"distance_Å": 1.5, "r²SCAN": 21.41, "LDA": 20.46, "PBE0": 22.11, "ωB97M-V": 22.6, "Hartree–Fock": 24.64, "MP2": 22.48, "CCSD(T)": 23.06, "ZBL": 23.44, "Kr–C": 19.53, "Molière": 24.87}, {"distance_Å": 1.6, "r²SCAN": 15.34, "LDA": 14.57, "PBE0": 16.03, "ωB97M-V": 16.46, "Hartree–Fock": 18.15, "MP2": 16.44, "CCSD(T)": 16.93, "ZBL": 17.01, "Kr–C": 13.52, "Molière": 16.85}, {"distance_Å": 1.8, "r²SCAN": 8.281, "LDA": 7.675, "PBE0": 8.836, "ωB97M-V": 9.227, "Hartree–Fock": 10.26, "MP2": 9.114, "CCSD(T)": 9.461, "ZBL": 9.278, "Kr–C": 6.573, "Molière": 7.831}, {"distance_Å": 2.0, "r²SCAN": 4.54, "LDA": 4.155, "PBE0": 5.046, "ωB97M-V": 5.401, "Hartree–Fock": 6.093, "MP2": 5.304, "CCSD(T)": 5.589, "ZBL": 5.262, "Kr–C": 3.239, "Molière": 3.684}, {"distance_Å": 2.2, "r²SCAN": 2.521, "LDA": 2.301, "PBE0": 2.979, "ωB97M-V": 3.318, "Hartree–Fock": 3.733, "MP2": 3.105, "CCSD(T)": 3.333, "ZBL": 3.08, "Kr–C": 1.613, "Molière": 1.751}, {"distance_Å": 2.4, "r²SCAN": 1.425, "LDA": 1.201, "PBE0": 1.821, "ωB97M-V": 1.953, "Hartree–Fock": 2.363, "MP2": 1.727, "CCSD(T)": 1.92, "ZBL": 1.849, "Kr–C": 0.81, "Molière": 0.839}, {"distance_Å": 2.6, "r²SCAN": 0.826, "LDA": 0.477, "PBE0": 0.97, "ωB97M-V": 1.091, "Hartree–Fock": 1.585, "MP2": 0.914, "CCSD(T)": 1.071, "ZBL": 1.131, "Kr–C": 0.41, "Molière": 0.405}, {"distance_Å": 2.8, "r²SCAN": 0.347, "LDA": 0.071, "PBE0": 0.463, "ωB97M-V": 0.575, "Hartree–Fock": 1.013, "MP2": 0.443, "CCSD(T)": 0.568, "ZBL": 0.702, "Kr–C": 0.209, "Molière": 0.196}, {"distance_Å": 3.0, "r²SCAN": 0.077, "LDA": -0.143, "PBE0": 0.17, "ωB97M-V": 0.271, "Hartree–Fock": 0.615, "MP2": 0.179, "CCSD(T)": 0.278, "ZBL": 0.441, "Kr–C": 0.107, "Molière": 0.096}, {"distance_Å": 3.25, "r²SCAN": -0.086, "LDA": -0.254, "PBE0": -0.016, "ωB97M-V": 0.069, "Hartree–Fock": 0.341, "MP2": 0.013, "CCSD(T)": 0.09, "ZBL": 0.25, "Kr–C": 0.046, "Molière": 0.039}], "closest_approach": {"about": "The turning point of a head-on collision with that energy in the centre-of-mass frame, by interpolating each method's energies.", "values": [{"energy_eV": 1, "distance_Å": {"r²SCAN": 2.536, "LDA": 2.447, "PBE0": 2.591, "ωB97M-V": 2.629, "Hartree–Fock": 2.805, "MP2": 2.573, "CCSD(T)": 2.623, "ZBL": 2.651, "Kr–C": 2.339, "Molière": 2.352}, "formulas'_errors_in_%_of_r²SCAN's_distance": {"ZBL": 4.6, "Kr–C": -7.8, "Molière": -7.2}, "of_the_methods_but_Hartree–Fock": {"spread_in_%_of_r²SCAN's_distance": 7.2, "against_ZBL": "all stop the atoms closer together"}}, {"energy_eV": 3, "distance_Å": {"r²SCAN": 2.14, "LDA": 2.111, "PBE0": 2.197, "ωB97M-V": 2.239, "Hartree–Fock": 2.293, "MP2": 2.212, "CCSD(T)": 2.239, "ZBL": 2.21, "Kr–C": 2.022, "Molière": 2.055}, "formulas'_errors_in_%_of_r²SCAN's_distance": {"ZBL": 3.3, "Kr–C": -5.5, "Molière": -4.0}, "of_the_methods_but_Hartree–Fock": {"spread_in_%_of_r²SCAN's_distance": 6.0, "against_ZBL": "they disagree on the sign"}}, {"energy_eV": 10, "distance_Å": {"r²SCAN": 1.738, "LDA": 1.716, "PBE0": 1.757, "ωB97M-V": 1.771, "Hartree–Fock": 1.81, "MP2": 1.767, "CCSD(T)": 1.78, "ZBL": 1.775, "Kr–C": 1.683, "Molière": 1.736}, "formulas'_errors_in_%_of_r²SCAN's_distance": {"ZBL": 2.1, "Kr–C": -3.1, "Molière": -0.1}, "of_the_methods_but_Hartree–Fock": {"spread_in_%_of_r²SCAN's_distance": 3.7, "against_ZBL": "they disagree on the sign"}}, {"energy_eV": 30, "distance_Å": {"r²SCAN": 1.403, "LDA": 1.393, "PBE0": 1.41, "ωB97M-V": 1.415, "Hartree–Fock": 1.438, "MP2": 1.413, "CCSD(T)": 1.42, "ZBL": 1.426, "Kr–C": 1.385, "Molière": 1.452}, "formulas'_errors_in_%_of_r²SCAN's_distance": {"ZBL": 1.6, "Kr–C": -1.3, "Molière": 3.5}, "of_the_methods_but_Hartree–Fock": {"spread_in_%_of_r²SCAN's_distance": 1.9, "against_ZBL": "all stop the atoms closer together"}}, {"energy_eV": 100, "distance_Å": {"r²SCAN": 1.082, "LDA": 1.077, "PBE0": 1.083, "ωB97M-V": 1.085, "Hartree–Fock": 1.093, "MP2": 1.085, "CCSD(T)": 1.087, "ZBL": 1.093, "Kr–C": 1.077, "Molière": 1.152}, "formulas'_errors_in_%_of_r²SCAN's_distance": {"ZBL": 1.0, "Kr–C": -0.5, "Molière": 6.5}, "of_the_methods_but_Hartree–Fock": {"spread_in_%_of_r²SCAN's_distance": 0.9, "against_ZBL": "all stop the atoms closer together"}}, {"energy_eV": 300, "distance_Å": {"r²SCAN": 0.825, "LDA": 0.823, "PBE0": 0.825, "ωB97M-V": 0.826, "Hartree–Fock": 0.828, "MP2": 0.826, "CCSD(T)": 0.827, "ZBL": 0.83, "Kr–C": 0.821, "Molière": 0.892}, "formulas'_errors_in_%_of_r²SCAN's_distance": {"ZBL": 0.5, "Kr–C": -0.5, "Molière": 8.1}, "of_the_methods_but_Hartree–Fock": {"spread_in_%_of_r²SCAN's_distance": 0.5, "against_ZBL": "all stop the atoms closer together"}}, {"energy_eV": 1000, "distance_Å": {"r²SCAN": 0.596, "LDA": 0.595, "PBE0": 0.596, "ωB97M-V": 0.597, "Hartree–Fock": 0.598, "MP2": 0.597, "CCSD(T)": 0.597, "ZBL": 0.585, "Kr–C": 0.581, "Molière": 0.63}, "formulas'_errors_in_%_of_r²SCAN's_distance": {"ZBL": -2.0, "Kr–C": -2.6, "Molière": 5.6}, "of_the_methods_but_Hartree–Fock": {"spread_in_%_of_r²SCAN's_distance": 0.4, "against_ZBL": "all stop the atoms farther apart"}}, {"energy_eV": 3000, "distance_Å": {"r²SCAN": 0.4057, "LDA": 0.4051, "PBE0": 0.4057, "ωB97M-V": 0.4058, "Hartree–Fock": 0.4063, "MP2": 0.406, "CCSD(T)": 0.4061, "ZBL": 0.4032, "Kr–C": 0.4014, "Molière": 0.4216}, "formulas'_errors_in_%_of_r²SCAN's_distance": {"ZBL": -0.6, "Kr–C": -1.1, "Molière": 3.9}, "of_the_methods_but_Hartree–Fock": {"spread_in_%_of_r²SCAN's_distance": 0.2, "against_ZBL": "all stop the atoms farther apart"}}]}, "momentum_transfer_cross_section": {"about": "The classical scattering integral of 1 − cos θ over the impact area, at that energy in the centre-of-mass frame, by our own quadrature. A calculated curve counts only where it's positive, so the pair's attraction is left out. The nuclear stopping is the energy that the moving atom loses to one at rest, integrated over the impact area, and so is that area times half its loss in a head-on collision. It's for the elements' mean masses, and leaves out electronic stopping.", "values": [{"energy_eV": 100, "area_Å²": {"r²SCAN": 4.32, "LDA": 4.27, "PBE0": 4.33, "ωB97M-V": 4.35, "Hartree–Fock": 4.44, "MP2": 4.35, "CCSD(T)": 4.37, "ZBL": 4.41, "Kr–C": 4.26, "Molière": 4.81}, "formulas'_errors_in_%_of_r²SCAN's_area": {"ZBL": 2.1, "Kr–C": -1.3, "Molière": 11.4}, "nuclear_stopping": {"Ca on Cd": {"energy_in_the_laboratory_eV": 136, "eV_Å²": {"r²SCAN": 227.0, "ZBL": 232.0}}, "Cd on Ca": {"energy_in_the_laboratory_eV": 380, "eV_Å²": {"r²SCAN": 637.0, "ZBL": 650.0}}}}, {"energy_eV": 300, "area_Å²": {"r²SCAN": 2.57, "LDA": 2.55, "PBE0": 2.57, "ωB97M-V": 2.58, "Hartree–Fock": 2.6, "MP2": 2.58, "CCSD(T)": 2.58, "ZBL": 2.62, "Kr–C": 2.56, "Molière": 2.99}, "formulas'_errors_in_%_of_r²SCAN's_area": {"ZBL": 1.7, "Kr–C": -0.3, "Molière": 16.5}, "nuclear_stopping": {"Ca on Cd": {"energy_in_the_laboratory_eV": 407, "eV_Å²": {"r²SCAN": 405.0, "ZBL": 412.0}}, "Cd on Ca": {"energy_in_the_laboratory_eV": 1141, "eV_Å²": {"r²SCAN": 1140.0, "ZBL": 1160.0}}}}, {"energy_eV": 1000, "area_Å²": {"r²SCAN": 1.38, "LDA": 1.37, "PBE0": 1.38, "ωB97M-V": 1.38, "Hartree–Fock": 1.39, "MP2": 1.38, "CCSD(T)": 1.38, "ZBL": 1.35, "Kr–C": 1.33, "Molière": 1.58}, "formulas'_errors_in_%_of_r²SCAN's_area": {"ZBL": -1.9, "Kr–C": -3.3, "Molière": 14.7}, "nuclear_stopping": {"Ca on Cd": {"energy_in_the_laboratory_eV": 1357, "eV_Å²": {"r²SCAN": 726.0, "ZBL": 712.0}}, "Cd on Ca": {"energy_in_the_laboratory_eV": 3805, "eV_Å²": {"r²SCAN": 2030.0, "ZBL": 2000.0}}}}, {"energy_eV": 3000, "area_Å²": {"r²SCAN": 0.692, "LDA": 0.689, "PBE0": 0.691, "ωB97M-V": 0.692, "Hartree–Fock": 0.694, "MP2": 0.693, "CCSD(T)": 0.693, "ZBL": 0.674, "Kr–C": 0.668, "Molière": 0.765}, "formulas'_errors_in_%_of_r²SCAN's_area": {"ZBL": -2.5, "Kr–C": -3.4, "Molière": 10.6}, "nuclear_stopping": {"Ca on Cd": {"energy_in_the_laboratory_eV": 4070, "eV_Å²": {"r²SCAN": 1090.0, "ZBL": 1060.0}}, "Cd on Ca": {"energy_in_the_laboratory_eV": 11415, "eV_Å²": {"r²SCAN": 3060.0, "ZBL": 2980.0}}}}]}, "electronic_states": {"about": "In r²SCAN. The screening is the energy as a share of the bare nuclei's repulsion. The spin is the excess of electrons with one spin over those with the other, or 2S. Where S² is well over S(S + 1), the determinant mixes several spin states, and its spin needn't be the true ground state's. Other methods' spins are given where their lowest configuration's differs. A dipole is positive if the second atom's end is. The next configuration's energy is over the lowest's, and is given only where one that was run lies within 1 eV. It has to differ in its numbers of σ, π, δ or φ electrons, or of doubly filled orbitals.", "values": [{"distance_Å": 0.25, "screening": 0.18, "electrons": "28 σ, 28 π, 12 δ", "spin": 0, "S²": 0.0, "highest_filled_level_eV": -3.86, "dipole_D": 1.41, "starts_tried": 7}, {"distance_Å": 0.3, "screening": 0.143, "electrons": "28 σ, 28 π, 12 δ", "spin": 0, "S²": 0.0, "highest_filled_level_eV": -5.1, "dipole_D": -2.47, "starts_tried": 5}, {"distance_Å": 0.35, "screening": 0.113, "electrons": "28 σ, 28 π, 12 δ", "spin": 0, "S²": 0.0, "highest_filled_level_eV": -6.07, "dipole_D": -3.18, "starts_tried": 7}, {"distance_Å": 0.4, "screening": 0.0902, "electrons": "28 σ, 28 π, 12 δ", "spin": 0, "S²": 0.0, "highest_filled_level_eV": -3.3, "dipole_D": -4.53, "starts_tried": 14}, {"distance_Å": 0.45, "screening": 0.0735, "electrons": "28 σ, 28 π, 12 δ", "spin": 0, "S²": 0.0, "highest_filled_level_eV": -1.12, "dipole_D": -4.5, "spin_in_other_methods": {"PBE0": 2, "ωB97M-V": 2, "Hartree–Fock": 2}, "next_configuration_eV": 0.04, "starts_tried": 22}, {"distance_Å": 0.5, "screening": 0.0608, "electrons": "28 σ, 30 π, 10 δ", "spin": 4, "S²": 6.01, "highest_filled_level_eV": -3.32, "dipole_D": -3.49, "spin_in_other_methods": {"LDA": 2}, "next_configuration_eV": 0.01, "starts_tried": 20}, {"distance_Å": 0.6, "screening": 0.0426, "electrons": "30 σ, 29 π, 9 δ", "spin": 2, "S²": 2.1, "highest_filled_level_eV": -3.21, "dipole_D": -3.84, "starts_tried": 23}, {"distance_Å": 0.7, "screening": 0.0287, "electrons": "30 σ, 30 π, 8 δ", "spin": 2, "S²": 2.01, "highest_filled_level_eV": -3.61, "dipole_D": -3.03, "starts_tried": 16}, {"distance_Å": 0.8, "screening": 0.0196, "electrons": "30 σ, 30 π, 8 δ", "spin": 2, "S²": 2.02, "highest_filled_level_eV": -3.68, "dipole_D": -3.07, "starts_tried": 14}, {"distance_Å": 0.9, "screening": 0.0138, "electrons": "30 σ, 30 π, 8 δ", "spin": 2, "S²": 2.02, "highest_filled_level_eV": -3.79, "dipole_D": -3.77, "starts_tried": 14}, {"distance_Å": 1.0, "screening": 0.01, "electrons": "30 σ, 30 π, 8 δ", "spin": 2, "S²": 2.02, "highest_filled_level_eV": -3.83, "dipole_D": -4.72, "starts_tried": 16}, {"distance_Å": 1.1, "screening": 0.00741, "electrons": "30 σ, 30 π, 8 δ", "spin": 2, "S²": 2.02, "highest_filled_level_eV": -3.77, "dipole_D": -5.6, "starts_tried": 18}, {"distance_Å": 1.2, "screening": 0.00551, "electrons": "30 σ, 30 π, 8 δ", "spin": 2, "S²": 2.02, "highest_filled_level_eV": -3.66, "dipole_D": -6.3, "starts_tried": 16}, {"distance_Å": 1.3, "screening": 0.0041, "electrons": "30 σ, 30 π, 8 δ", "spin": 2, "S²": 2.01, "highest_filled_level_eV": -3.52, "dipole_D": -6.77, "next_configuration_eV": 0.86, "starts_tried": 16}, {"distance_Å": 1.4, "screening": 0.00308, "electrons": "30 σ, 30 π, 8 δ", "spin": 2, "S²": 2.01, "highest_filled_level_eV": -3.36, "dipole_D": -7.07, "next_configuration_eV": 0.61, "starts_tried": 16}, {"distance_Å": 1.5, "screening": 0.00232, "electrons": "30 σ, 30 π, 8 δ", "spin": 2, "S²": 2.01, "highest_filled_level_eV": -3.2, "dipole_D": -7.24, "next_configuration_eV": 0.42, "starts_tried": 16}, {"distance_Å": 1.6, "screening": 0.00178, "electrons": "30 σ, 30 π, 8 δ", "spin": 2, "S²": 2.01, "highest_filled_level_eV": -3.05, "dipole_D": -7.36, "next_configuration_eV": 0.26, "starts_tried": 16}, {"distance_Å": 1.8, "screening": 0.00108, "electrons": "31 σ, 29 π, 8 δ", "spin": 2, "S²": 2.01, "highest_filled_level_eV": -3.43, "dipole_D": -1.78, "next_configuration_eV": 0.01, "starts_tried": 19}, {"distance_Å": 2.0, "screening": 0.000657, "electrons": "31 σ, 29 π, 8 δ", "spin": 2, "S²": 2.01, "highest_filled_level_eV": -3.35, "dipole_D": -1.7, "next_configuration_eV": 0.28, "starts_tried": 17}, {"distance_Å": 2.2, "screening": 0.000401, "electrons": "31 σ, 29 π, 8 δ", "spin": 2, "S²": 2.01, "highest_filled_level_eV": -3.16, "dipole_D": -1.73, "spin_in_other_methods": {"MP2": 0, "CCSD(T)": 0}, "next_configuration_eV": 0.47, "starts_tried": 17}, {"distance_Å": 2.4, "screening": 0.000247, "electrons": "31 σ, 29 π, 8 δ", "spin": 2, "S²": 2.01, "highest_filled_level_eV": -2.98, "dipole_D": -1.91, "spin_in_other_methods": {"LDA": 0, "PBE0": 0, "ωB97M-V": 0, "MP2": 0, "CCSD(T)": 0}, "next_configuration_eV": 0.22, "starts_tried": 18}, {"distance_Å": 2.6, "screening": 0.000155, "electrons": "32 σ, 28 π, 8 δ", "spin": 0, "S²": 0.0, "highest_filled_level_eV": -3.35, "dipole_D": 0.97, "spin_in_other_methods": {"Hartree–Fock": 2}, "next_configuration_eV": 0.04, "starts_tried": 16}, {"distance_Å": 2.8, "screening": 7.02e-05, "electrons": "32 σ, 28 π, 8 δ", "spin": 0, "S²": 0.0, "highest_filled_level_eV": -3.41, "dipole_D": 0.69, "next_configuration_eV": 0.27, "starts_tried": 15}, {"distance_Å": 3.0, "screening": 1.66e-05, "electrons": "32 σ, 28 π, 8 δ", "spin": 0, "S²": 0.0, "highest_filled_level_eV": -3.48, "dipole_D": 0.43, "next_configuration_eV": 0.48, "starts_tried": 12}, {"distance_Å": 3.25, "screening": -2.03e-05, "electrons": "32 σ, 28 π, 8 δ", "spin": 0, "S²": 0.0, "highest_filled_level_eV": -3.56, "dipole_D": 0.18, "next_configuration_eV": 0.7, "starts_tried": 12}]}, "convergence_with_the_basis": [{"distance_Å": 0.4, "r²SCAN_eV": {"double_zeta": 3149.9, "triple_zeta": 3117.9, "quadruple_zeta": 3113.3}, "triple_over_quadruple_in_%": 0.1}, {"distance_Å": 0.8, "r²SCAN_eV": {"double_zeta": 347.1, "triple_zeta": 338.9, "quadruple_zeta": 338.0}, "triple_over_quadruple_in_%": 0.3}, {"distance_Å": 1.4, "r²SCAN_eV": {"double_zeta": 31.34, "triple_zeta": 30.36, "quadruple_zeta": 30.24}, "triple_over_quadruple_in_%": 0.4}, {"distance_Å": 2.2, "r²SCAN_eV": {"double_zeta": 2.631, "triple_zeta": 2.521, "quadruple_zeta": 2.507}, "triple_over_quadruple_in_%": 0.6}], "against_VASP": {"about": "How close VASP's PAW files can come. These are other runs than those above: r²SCAN without spin and with Fermi smearing of 0.3 eV, for the pair and its atoms, so that both codes treat spin and occupations alike. The values are free energies. VASP had its PBE-made files, a cubic box of 11 Å and the stated cutoff. Its error is against PySCF with all electrons, and includes those of its frozen cores, its overlapping spheres, its cutoff and its box, and that of PySCF's basis. The box's reached 3.5% in tests with Cs, at 3 eV. VASP's error is given as a percentage only where the all-electron repulsion is over 3 eV. A null is a run that didn't converge or finish, as VASP's may not where its spheres overlap far.", "values": [{"distance_Å": 0.9, "all_electrons_eV": 212.7, "VASP_eV": {"Ca_pv and Cd at 400 eV": 205.3, "Ca_sv and Cd at 400 eV": 227.2, "Ca_sv_GW and Cd_sv_GW at 900 eV": 270.3}, "error_in_%": {"Ca_pv and Cd at 400 eV": -3.5, "Ca_sv and Cd at 400 eV": 6.8, "Ca_sv_GW and Cd_sv_GW at 900 eV": 27.1}}, {"distance_Å": 1.0, "all_electrons_eV": 139.0, "VASP_eV": {"Ca_pv and Cd at 400 eV": 135.4, "Ca_sv and Cd at 400 eV": 143.6, "Ca_sv_GW and Cd_sv_GW at 900 eV": 170.5}, "error_in_%": {"Ca_pv and Cd at 400 eV": -2.6, "Ca_sv and Cd at 400 eV": 3.3, "Ca_sv_GW and Cd_sv_GW at 900 eV": 22.6}}, {"distance_Å": 1.1, "all_electrons_eV": 93.32, "VASP_eV": {"Ca_pv and Cd at 400 eV": 90.31, "Ca_sv and Cd at 400 eV": 96.39, "Ca_sv_GW and Cd_sv_GW at 900 eV": 107.7}, "error_in_%": {"Ca_pv and Cd at 400 eV": -3.2, "Ca_sv and Cd at 400 eV": 3.3, "Ca_sv_GW and Cd_sv_GW at 900 eV": 15.4}}, {"distance_Å": 1.2, "all_electrons_eV": 63.56, "VASP_eV": {"Ca_pv and Cd at 400 eV": 61.16, "Ca_sv and Cd at 400 eV": 69.89, "Ca_sv_GW and Cd_sv_GW at 900 eV": 69.37}, "error_in_%": {"Ca_pv and Cd at 400 eV": -3.8, "Ca_sv and Cd at 400 eV": 9.9, "Ca_sv_GW and Cd_sv_GW at 900 eV": 9.1}}, {"distance_Å": 1.3, "all_electrons_eV": 43.69, "VASP_eV": {"Ca_pv and Cd at 400 eV": 41.86, "Ca_sv and Cd at 400 eV": 50.85, "Ca_sv_GW and Cd_sv_GW at 900 eV": 45.86}, "error_in_%": {"Ca_pv and Cd at 400 eV": -4.2, "Ca_sv and Cd at 400 eV": 16.4, "Ca_sv_GW and Cd_sv_GW at 900 eV": 5.0}}, {"distance_Å": 1.4, "all_electrons_eV": 30.31, "VASP_eV": {"Ca_pv and Cd at 400 eV": 28.87, "Ca_sv and Cd at 400 eV": 35.49, "Ca_sv_GW and Cd_sv_GW at 900 eV": 31.04}, "error_in_%": {"Ca_pv and Cd at 400 eV": -4.7, "Ca_sv and Cd at 400 eV": 17.1, "Ca_sv_GW and Cd_sv_GW at 900 eV": 2.4}}, {"distance_Å": 1.5, "all_electrons_eV": 21.26, "VASP_eV": {"Ca_pv and Cd at 400 eV": 20.16, "Ca_sv and Cd at 400 eV": 24.32, "Ca_sv_GW and Cd_sv_GW at 900 eV": 21.45}, "error_in_%": {"Ca_pv and Cd at 400 eV": -5.2, "Ca_sv and Cd at 400 eV": 14.4, "Ca_sv_GW and Cd_sv_GW at 900 eV": 0.9}}, {"distance_Å": 1.6, "all_electrons_eV": 15.1, "VASP_eV": {"Ca_pv and Cd at 400 eV": 14.38, "Ca_sv and Cd at 400 eV": 16.76, "Ca_sv_GW and Cd_sv_GW at 900 eV": 15.12}, "error_in_%": {"Ca_pv and Cd at 400 eV": -4.7, "Ca_sv and Cd at 400 eV": 11.0, "Ca_sv_GW and Cd_sv_GW at 900 eV": 0.2}}, {"distance_Å": 1.8, "all_electrons_eV": 7.881, "VASP_eV": {"Ca_pv and Cd at 400 eV": 7.866, "Ca_sv and Cd at 400 eV": 8.412, "Ca_sv_GW and Cd_sv_GW at 900 eV": 7.868}, "error_in_%": {"Ca_pv and Cd at 400 eV": -0.2, "Ca_sv and Cd at 400 eV": 6.7, "Ca_sv_GW and Cd_sv_GW at 900 eV": -0.2}}, {"distance_Å": 2.0, "all_electrons_eV": 4.215, "VASP_eV": {"Ca_pv and Cd at 400 eV": 4.429, "Ca_sv and Cd at 400 eV": 4.438, "Ca_sv_GW and Cd_sv_GW at 900 eV": 4.21}, "error_in_%": {"Ca_pv and Cd at 400 eV": 5.1, "Ca_sv and Cd at 400 eV": 5.3, "Ca_sv_GW and Cd_sv_GW at 900 eV": -0.1}}, {"distance_Å": 2.2, "all_electrons_eV": 2.224, "VASP_eV": {"Ca_pv and Cd at 400 eV": 2.403, "Ca_sv and Cd at 400 eV": 2.326, "Ca_sv_GW and Cd_sv_GW at 900 eV": 2.228}}]}, "run_times": ["a free atom's levels in PySCF, in r²SCAN and then Hartree–Fock, to choose its frozen core, 2 runs (1 atoms): 3 s each on 16 vCPUs (AMD EPYC).", "all-electron runs of a free atom in PySCF: a search of its configurations in r²SCAN, and then LDA, PBE0, ωB97M-V, Hartree–Fock, MP2 and CCSD(T), 2 runs (1 atoms): 22 to 25 s each on 16 vCPUs (AMD EPYC).", "all-electron runs of the pair at each distance in PySCF: a search of its configurations in r²SCAN, and then LDA, PBE0, ωB97M-V, Hartree–Fock, MP2 and CCSD(T) (2 atoms): 2,143 s on 32 vCPUs (AMD EPYC).", "a search of the pair's configurations, in all-electron Hartree–Fock in PySCF (2 atoms): 1,758 s on 16 vCPUs (AMD EPYC).", "all-electron r²SCAN single points without spin in PySCF, of the pair and its atoms (2 atoms): 53 s on 16 vCPUs (AMD EPYC)."]}